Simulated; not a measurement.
{"formula": "Mg16Al12Sb", "space_group": "Cm", "property": "relaxed structure and formation energy", "method": {"name": "r²SCAN", "program": "dft", "known_error": "On alloys and other crystals with few anions or none in our tests, it missed measured formation enthalpies by 0.05 eV per atom and volumes by 1.5% on average. Its competing phases and elements may have used any of our builds. Put on one zero, their energies agreed within 0.13 meV per atom in nine of ten, but about one magnetic run in fifty ended in another state."}, "notes": ["A learned potential took the relaxation's first steps, and DFT finished it. No distortion of lower symmetry was looked for, except any that an order of spins or orbitals brings, so the crystal may be unstable against one.", "The values with spin–orbit coupling rest on a further run, with no atom moved. All the others leave it out.", "The hull is built from a list of measured and predicted phases of these elements, in the same method. Most of those were relaxed by a learned potential and then loosely by DFT, which in a few left the potential's cell as it was.", "The states at the Fermi level are averaged over about 0.1 eV.", "A label such as Mg1 counts that element's sites, in the structure's order.", "The formation energy is relative to hcp Mg, fcc Al and rhombohedral Sb."], "values": {"formation_energy_eV_per_atom": -0.01, "energy_above_hull_meV_per_atom": 50, "cohesive_energy_eV_per_atom": 2.53, "band_gap_eV": 0.0, "states_at_fermi_level_per_eV_per_atom": 0.35, "unenhanced_sommerfeld_coefficient_mJ_per_K2_per_mol_of_atoms": 0.84, "density_g_per_cm3": 2.39, "volume_Å3_per_atom": 19.95, "magnetic_order": "none", "formation_energy_with_spin_orbit_eV_per_atom": -0.01, "band_gap_with_spin_orbit_eV": 0.0, "states_at_fermi_level_with_spin_orbit_per_eV_per_atom": 0.35, "dimensions_of_bonding": 3, "is_polar": true, "nearest_neighbours_Å": {"Al–Al": 2.65, "Mg–Al": 2.84, "Al–Sb": 2.87, "Mg–Mg": 3.03}, "neighbours": {"Mg1": "6 Mg (4 at 3.04 to 3.09 and 2 at 3.55 Å), 6 Al (2 at 3.04, 2 at 3.06 and 2 at 3.12 Å) and 1 Sb at 3.28 Å", "Mg2": "12 Al at 3.03 to 3.25 Å and 4 Mg (1 at 3.09, 1 at 3.14 and 2 at 3.19 Å)", "Mg3 and Mg10": "5 Al at 2.88 to 3.26 Å and 7 Mg at 3.04 to 3.19 Å", "Mg4": "6 Al (2 at 3.04, 2 at 3.08 and 2 at 3.11 Å), 5 Mg (2 at 3.07, 1 at 3.14 and 2 at 3.38 Å) and 1 Sb at 3.21 Å", "Mg5 and Mg9": "5 Al at 2.84 to 3.31 Å, 7 Mg at 3.03 to 3.43 Å and 1 Sb at 3.00 to 3.10 Å", "Mg6": "5 Al at 2.88 to 3.24 Å, 7 Mg at 3.07 to 3.50 Å and 1 Sb at 3.18 Å", "Mg7": "5 Al at 2.89 to 3.11 Å and 8 Mg at 3.06 to 3.55 Å", "Mg8": "8 Al at 3.01 to 3.40 Å and 6 Mg at 3.03 to 3.50 Å", "Al1": "3 Al (1 at 2.65 and 2 at 2.71 Å) and 8 Mg at 2.92 to 3.25 Å", "Al2 and Al5": "3 Al at 2.65 to 2.78 Å, 1 Sb at 2.87 to 2.99 Å and 7 Mg at 2.92 to 3.31 Å", "Al3, Al6 and Al7": "3 Al at 2.65 to 2.79 Å and 8 Mg at 2.88 to 3.40 Å", "Al4": "3 Al (1 at 2.68, 1 at 2.73 and 1 at 2.79 Å) and 9 Mg at 2.84 to 3.37 Å [distorted icosahedron]", "Sb": "3 Al (1 at 2.87 and 2 at 2.99 Å) and 8 Mg at 3.00 to 3.28 Å"}, "lowest_mixture_of_other_formulas": [{"formula": "Mg3Al2", "space_group": "P4_132", "share_of_atoms": 0.733, "formation_energy_eV_per_atom": -0.018, "structure_is_from": "OQMD"}, {"formula": "MgAl2", "space_group": "P6_3/mmc", "share_of_atoms": 0.181, "formation_energy_eV_per_atom": -0.012, "structure_is_from": "the Materials Project"}, {"formula": "Mg3Sb2", "space_group": "Ia-3", "share_of_atoms": 0.086, "formation_energy_eV_per_atom": -0.517, "structure_is_from": "the Materials Project"}], "energy_above_that_mixture_meV_per_atom": 50}, "structure": {"cell": {"a": 10.5, "b": 14.596, "c": 9.083, "beta": 123.76}, "sites": [["Mg", "2a", 0, 0, 0], ["Mg", "2a", 0, 0, 0.3401], ["Mg", "2a", 0.3111, 0, 0.0502], ["Mg", "2a", 0.3415, 0, 0.6692], ["Mg", "4b", 0.0168, 0.308, 0.6602], ["Mg", "4b", 0.0376, 0.3623, 0.3409], ["Mg", "4b", 0.1997, 0.2018, 0.0227], ["Mg", "4b", 0.3297, 0.3219, 0.3527], ["Mg", "4b", 0.35, 0.3392, 0.7418], ["Mg", "4b", 0.4434, 0.1544, 0.942], ["Al", "2a", 0.6338, 0, 0.1709], ["Al", "2a", 0.8283, 0, 0.5192], ["Al", "4b", 0.0962, 0.094, 0.7084], ["Al", "4b", 0.1828, 0.1868, 0.5234], ["Al", "4b", 0.2318, 0.4047, 0.996], ["Al", "4b", 0.265, 0.0925, 0.3289], ["Al", "4b", 0.4957, 0.3148, 0.1541], ["Sb", "2a", 0.6426, 0, 0.6605]], "relaxed_in": "r²SCAN", "before_relaxation": {"source": "a calculated one from the Alexandria database", "space_group": "Cm", "cell": {"a": 10.545, "b": 14.783, "c": 9.108, "beta": 123.78}, "sites": [["Mg", "2a", 0, 0, 0], ["Mg", "2a", 0.001, 0, 0.3436], ["Mg", "2a", 0.3115, 0, 0.0527], ["Mg", "2a", 0.3401, 0, 0.6742], ["Mg", "4b", 0.0158, 0.3052, 0.6607], ["Mg", "4b", 0.0355, 0.3602, 0.3396], ["Mg", "4b", 0.2, 0.2017, 0.0251], ["Mg", "4b", 0.3295, 0.3233, 0.3515], ["Mg", "4b", 0.3482, 0.3394, 0.7457], ["Mg", "4b", 0.4413, 0.1551, 0.9419], ["Al", "2a", 0.63, 0, 0.1668], ["Al", "2a", 0.8265, 0, 0.5192], ["Al", "4b", 0.0954, 0.0932, 0.7114], ["Al", "4b", 0.181, 0.1859, 0.5254], ["Al", "4b", 0.2309, 0.4041, 0.9943], ["Al", "4b", 0.2652, 0.0921, 0.3325], ["Al", "4b", 0.4951, 0.3148, 0.1546], ["Sb", "2a", 0.6297, 0, 0.6498]]}}, "notes_on_the_results": {"notes": ["The Mg₃Sb₂ in the mixture lies 21 meV per atom below its usual form, which is in space group P-3m1 (COD 1539534).", "Another structure of this formula, one from the Materials Project in space group R3m, lies 9 meV per atom above the crystal.", "No lower state came from starting with parallel or opposed spins."]}, "run_times": {"relaxation_and_ground_state": ["The learned potential PET-MAD, first guess at the structure, which DFT may not use (29 atoms): 12 s on 4 vCPUs (AMD EPYC).", "r²SCAN single point, 16 runs: from 15 s (29 atoms, 60 k-points, light settings) to 50 s (29 atoms, 180 k-points) on 16 vCPUs, summing to 7.1 min.", "r²SCAN relaxation, 2 runs (29 atoms): 32 s (72 k-points, 6 steps) and 63 s (180 k-points, 5 steps) on 16 vCPUs (AMD EPYC).", "r²SCAN single point with band energies (29 atoms, 90 k-points, bands at 149 k-points): 70 s on 16 vCPUs (AMD EPYC).", "r²SCAN single point with density of states (29 atoms, 32 k-points, 256-point k-mesh for the density of states): 30 s on 16 vCPUs (AMD EPYC).", "r²SCAN+SOC single point with density of states (29 atoms, 32 k-points, 256-point k-mesh for the density of states): 1.8 min on 16 vCPUs (AMD EPYC).", "Together these used 3.3 vCPU-hours."]}}